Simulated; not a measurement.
{"formula": "RbK3O2", "space_group": "P-4m2", "property": "refractive index and optical absorption", "method": {"name": "r²SCAN by independent particles, moved to HSE06's gap, without excitons, local fields, phonons or spin–orbit coupling", "program": "dft", "known_error": "In our tests on 54 crystals with direct gaps over 1.2 eV, it missed the refractive index measured below the gap by 3% on average, while Abbe numbers were about a quarter too high, and absorption near the edge was often only half the measured."}, "notes": ["The onsets share the error of HSE06's gap. In our tests on 150 semiconductors to which it gave 1 to 4 eV, HSE06 missed the measured gap by 0.3 eV on average, and was up to about 1 eV too narrow in ionic ones.", "The remaining notes are on the crystal's structure and ground state.", "The gap in r²SCAN is typically 20 to 30% too narrow, by our tests."], "structure": {"cell": {"a": 4.574, "c": 6.468}, "sites": [["Rb", "1a", 0, 0, 0], ["K", "1b", 0.5, 0.5, 0], ["K", "1c", 0.5, 0.5, 0.5], ["K", "1d", 0, 0, 0.5], ["O", "2g", 0, 0.5, 0.257]], "relaxed_in": "r²SCAN", "starting_structure": "a calculated one from the Open Quantum Materials Database"}, "values": {"refractive_index_at_long_wavelengths": 1.72, "electronic_permittivity": 2.95, "refractive_index_at_589_nm": 1.78, "birefringence_at_long_wavelengths": 0.001, "birefringence_at_589_nm": 0.002, "abbe_number": 15, "onset_of_direct_absorption_at_1_per_μm_eV": 3.56, "onset_above_band_gap_eV": 0.64, "onset_of_direct_absorption_at_10_per_μm_eV": 4.01, "direct_absorption_at_589_nm_per_μm": 0, "efficiency_of_an_ideal_solar_cell_0.5_μm_thick_by_direct_absorption_percent": 0.9}, "ground_state": {"method": "r²SCAN", "program": "dft", "energy_above_hull_meV_per_atom": 9, "magnetic_order": "none"}, "notes_on_the_results": {"notes": ["Every transition is moved up by 0.89 eV, which makes the least direct gap 3.00 eV, as in HSE06. The band gap in HSE06 is 2.92 eV, and without phonons nothing is absorbed between the two.", "The transition across r²SCAN's least direct gap, at Γ, is forbidden or nearly so: its Kane energy 2|p|²/m is under 0.01 eV. The first transition at that point whose mean Kane energy is 1 eV or more lies 0.56 eV higher.", "Direct absorption that is under 1 per μm, but can still matter in a thick piece, begins at the least direct gap of 3.00 eV.", "Up to 10 eV, the mean ε₂, smoothed by 0.1 eV, has peaks of 7.2 at 4.9 eV, 3.0 at 7.8 eV and 2.2 at 9.5 eV.", "Sunlight (AM1.5G) offers 2.3 mA/cm² above the band gap of 2.92 eV, of which a film 500 nm thick on a mirror, with no reflection at its front, absorbs 0.4 by direct transitions. With only the radiative loss of a perfect absorber with that gap, a film's efficiency would be 0.9%."]}, "run_times": {"this_property": ["HSE06 single point with band energies (6 atoms, 64 k-points, bands at 1 k-point): 12 s on 16 vCPUs (Intel Xeon).", "r²SCAN single point with independent-particle optics (6 atoms, 108 k-points, 50 bands, k·p interpolation between the k-points): 10 s on 4 vCPUs (AMD EPYC).", "r²SCAN single point with independent-particle optics (6 atoms, 108 k-points, 1 k-point for the optics, 11 empty bands): 8 s on 4 vCPUs (Intel Xeon).", "Together these used 4.4 vCPU-minutes."]}}